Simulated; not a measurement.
{"series": "Wurtzites with 8 La on cation sites, in a cell of 48 formula units, as a film at +1% strain", "what_changes": "the host", "about": "These values are gathered from the members' own records, and the series may have further members that aren't given here. A pair of members is compared in the methods that have both. The methods disagree on it if two put it in opposite orders, each by more than any stated margin, and it's otherwise too close to tell if one is within that margin. Signs are counted likewise. A percentage is null where the mean size is within the margin. Agreement between methods doesn't show that they're right.", "quantities": [{"quantity": "the wurtzite phase's gap, in eV", "methods_and_checks": ["DFT, from structures that the learned potential PET-MAD proposed. Each semilocal functional has its own relaxations, and any other method is a single point on those of r²SCAN+rVV10. A film is a bulk cell, strained from its own composition's stress-free wurtzite phase. The gap counts a defect's level. The nearest checks against measurements follow. The HSE06 gap, against AlScN, AlBN, AlYN and ZnMgO films: 12% off on 13 values (mark 10%); the changes are 39% off; 7 of 8 go the right way. This missed our marks."], "members": [{"member": "AlN", "r²SCAN+rVV10": 2.8, "r²SCAN": 2.83, "PBEsol": 2.25, "LDA": 2.35, "HSE06": 3.6}, {"member": "GaN", "r²SCAN+rVV10": 1.64, "r²SCAN": 1.64, "PBEsol": 1.22, "LDA": 1.36, "HSE06": 2.51}, {"member": "Al0.75Sc0.25N", "r²SCAN+rVV10": 2.51, "r²SCAN": 2.54, "PBEsol": 2.08, "LDA": 2.12, "HSE06": 3.28}, {"member": "Al0.67Sc0.33N", "r²SCAN+rVV10": 2.44, "r²SCAN": 2.46, "PBEsol": 2.06, "LDA": 2.08, "HSE06": 3.2}], "agreement": {"margin": 0.03, "all methods": {"on_each_member's_sign": {"agree": 4, "disagree": 0}, "on_each_pair's_order": {"agree": 5, "disagree": 0, "too_close_to_tell": 1}}, "r²SCAN against r²SCAN+rVV10": {"on_each_member's_sign": {"agree": 4, "disagree": 0}, "on_each_pair's_order": {"agree": 6, "disagree": 0}, "mean_difference": 0.02, "mean_absolute_difference_as_percent_of_the_mean_size": 0.9, "mean_absolute_difference_in_changes_between_members_as_percent_of_their_mean_size": 2.8}, "PBEsol against r²SCAN+rVV10": {"on_each_member's_sign": {"agree": 4, "disagree": 0}, "on_each_pair's_order": {"agree": 5, "disagree": 0, "too_close_to_tell": 1}, "mean_difference": -0.445, "mean_absolute_difference_as_percent_of_the_mean_size": 19.0, "mean_absolute_difference_in_changes_between_members_as_percent_of_their_mean_size": 14.6}, "LDA against r²SCAN+rVV10": {"on_each_member's_sign": {"agree": 4, "disagree": 0}, "on_each_pair's_order": {"agree": 6, "disagree": 0}, "mean_difference": -0.37, "mean_absolute_difference_as_percent_of_the_mean_size": 15.8, "mean_absolute_difference_in_changes_between_members_as_percent_of_their_mean_size": 15.2}, "HSE06 against r²SCAN+rVV10": {"on_each_member's_sign": {"agree": 4, "disagree": 0}, "on_each_pair's_order": {"agree": 6, "disagree": 0}, "mean_difference": 0.8, "mean_absolute_difference_as_percent_of_the_mean_size": 34.1, "mean_absolute_difference_in_changes_between_members_as_percent_of_their_mean_size": 10.1}}}, {"quantity": "the barrier to uniform reversal by the layered hexagonal structure, in meV per formula unit", "methods_and_checks": ["DFT, from structures that the learned potential PET-MAD proposed. Each semilocal functional has its own relaxations, and any other method is a single point on those of r²SCAN+rVV10. A film is a bulk cell, strained from its own composition's stress-free wurtzite phase. A barrier is its top over the starting state, so it leaves out the larger climb from any lower structure on the way. Barriers have no measured values. The nearest checks against measurements follow, for r²SCAN+rVV10. The steepest slope of a uniform reversal's energy against its polarisation, in stress-free cells, against alloy films' coercive fields: 4.0 times as large on 9 values (mark 50%). This missed our marks. In clamped AlScN it's 6 times. Films switch by nuclei and moving walls. That slope's relative changes, against those of coercive fields: the changes are 39% off; 12 of 14 go the right way. This met our marks."], "members": [{"member": "AlN", "r²SCAN+rVV10": 403.5, "r²SCAN": 399.0, "PBEsol": 370.5, "LDA": 384.4, "HSE06": 397.2}, {"member": "GaN", "r²SCAN+rVV10": 422.7, "r²SCAN": 412.5, "PBEsol": 396.9, "LDA": 418.7, "HSE06": 421.2}, {"member": "Al0.75Sc0.25N", "r²SCAN+rVV10": 263.5, "r²SCAN": 265.5, "PBEsol": 225.7, "LDA": 227.5, "HSE06": 262.8}, {"member": "Al0.67Sc0.33N", "r²SCAN+rVV10": 215.7, "r²SCAN": 219.6, "PBEsol": 177.7, "LDA": 177.2, "HSE06": 215.8}], "agreement": {"margin": 2.0, "all methods": {"on_each_member's_sign": {"agree": 4, "disagree": 0}, "on_each_pair's_order": {"agree": 6, "disagree": 0}}, "r²SCAN against r²SCAN+rVV10": {"on_each_member's_sign": {"agree": 4, "disagree": 0}, "on_each_pair's_order": {"agree": 6, "disagree": 0}, "mean_difference": -2.2, "mean_absolute_difference_as_percent_of_the_mean_size": 1.6, "mean_absolute_difference_in_changes_between_members_as_percent_of_their_mean_size": 6.4}, "PBEsol against r²SCAN+rVV10": {"on_each_member's_sign": {"agree": 4, "disagree": 0}, "on_each_pair's_order": {"agree": 6, "disagree": 0}, "mean_difference": -33.7, "mean_absolute_difference_as_percent_of_the_mean_size": 10.3, "mean_absolute_difference_in_changes_between_members_as_percent_of_their_mean_size": 5.4}, "LDA against r²SCAN+rVV10": {"on_each_member's_sign": {"agree": 4, "disagree": 0}, "on_each_pair's_order": {"agree": 6, "disagree": 0}, "mean_difference": -24.4, "mean_absolute_difference_as_percent_of_the_mean_size": 7.5, "mean_absolute_difference_in_changes_between_members_as_percent_of_their_mean_size": 15.8}, "HSE06 against r²SCAN+rVV10": {"on_each_member's_sign": {"agree": 4, "disagree": 0}, "on_each_pair's_order": {"agree": 6, "disagree": 0}, "mean_difference": -2.1, "mean_absolute_difference_as_percent_of_the_mean_size": 0.7, "mean_absolute_difference_in_changes_between_members_as_percent_of_their_mean_size": 2.6}}}, {"quantity": "the barrier on the lowest free path found, in meV per formula unit", "methods_and_checks": ["DFT, from structures that the learned potential PET-MAD proposed. Each semilocal functional has its own relaxations, and any other method is a single point on those of r²SCAN+rVV10. A film is a bulk cell, strained from its own composition's stress-free wurtzite phase. A barrier is its top over the starting state, so it leaves out the larger climb from any lower structure on the way. On a free path the rows of atoms needn't reverse in step, so its barrier depends on the cell's size. The main method is r²SCAN+rVV10. The other methods have only the saddle that is highest in the main one. Barriers have no measured values. The nearest checks against measurements follow, for r²SCAN+rVV10. The steepest slope of a uniform reversal's energy against its polarisation, in stress-free cells, against alloy films' coercive fields: 4.0 times as large on 9 values (mark 50%). This missed our marks. In clamped AlScN it's 6 times. Films switch by nuclei and moving walls. That slope's relative changes, against those of coercive fields: the changes are 39% off; 12 of 14 go the right way. This met our marks."], "members": [{"member": "AlN", "r²SCAN+rVV10": 46.2, "r²SCAN": 42.8, "PBEsol": 45.7, "LDA": 47.8, "HSE06": 42.7}, {"member": "GaN", "r²SCAN+rVV10": 64.9, "r²SCAN": 58.1, "PBEsol": 61.9, "LDA": 66.9, "HSE06": 56.4}, {"member": "Al0.75Sc0.25N", "r²SCAN+rVV10": 26.9, "r²SCAN": 23.0, "PBEsol": 29.6, "LDA": 31.0, "HSE06": 22.5}, {"member": "Al0.67Sc0.33N", "r²SCAN+rVV10": 29.7, "r²SCAN": 26.0, "PBEsol": 28.3, "LDA": 29.9, "HSE06": 24.7}], "agreement": {"margin": 2.0, "all methods": {"on_each_member's_sign": {"agree": 4, "disagree": 0}, "on_each_pair's_order": {"agree": 5, "disagree": 0, "too_close_to_tell": 1}}, "r²SCAN against r²SCAN+rVV10": {"on_each_member's_sign": {"agree": 4, "disagree": 0}, "on_each_pair's_order": {"agree": 6, "disagree": 0}, "mean_difference": -4.45, "mean_absolute_difference_as_percent_of_the_mean_size": 10.6, "mean_absolute_difference_in_changes_between_members_as_percent_of_their_mean_size": 8.0}, "PBEsol against r²SCAN+rVV10": {"on_each_member's_sign": {"agree": 4, "disagree": 0}, "on_each_pair's_order": {"agree": 5, "disagree": 0, "too_close_to_tell": 1}, "mean_difference": -0.55, "mean_absolute_difference_as_percent_of_the_mean_size": 4.5, "mean_absolute_difference_in_changes_between_members_as_percent_of_their_mean_size": 13.8}, "LDA against r²SCAN+rVV10": {"on_each_member's_sign": {"agree": 4, "disagree": 0}, "on_each_pair's_order": {"agree": 5, "disagree": 0, "too_close_to_tell": 1}, "mean_difference": 1.97, "mean_absolute_difference_as_percent_of_the_mean_size": 4.7, "mean_absolute_difference_in_changes_between_members_as_percent_of_their_mean_size": 9.3}, "HSE06 against r²SCAN+rVV10": {"on_each_member's_sign": {"agree": 4, "disagree": 0}, "on_each_pair's_order": {"agree": 6, "disagree": 0}, "mean_difference": -5.35, "mean_absolute_difference_as_percent_of_the_mean_size": 12.8, "mean_absolute_difference_in_changes_between_members_as_percent_of_their_mean_size": 12.0}}}, {"quantity": "the polarisation that reverses by the layered hexagonal structure, in μC/cm²", "methods_and_checks": ["DFT, from structures that the learned potential PET-MAD proposed. Each semilocal functional has its own relaxations, and any other method is a single point on those of r²SCAN+rVV10. A film is a bulk cell, strained from its own composition's stress-free wurtzite phase. The nearest checks against measurements follow, for r²SCAN+rVV10. The polarisation, against the remanent one of AlScN, AlBN, AlYN, AlGdN, GaScN and ZnMgO films: 7% off on 15 values (mark 10%); the changes are 37% off; 6 of 6 go the right way. This met our marks."], "members": [{"member": "AlN", "r²SCAN+rVV10": 118.1, "r²SCAN": 117.8, "PBEsol": 116.6, "LDA": 118.4}, {"member": "GaN", "r²SCAN+rVV10": 116.3, "r²SCAN": 115.7, "PBEsol": 115.6, "LDA": 117.9}, {"member": "Al0.75Sc0.25N", "r²SCAN+rVV10": 98.7, "r²SCAN": 98.7, "PBEsol": 96.6, "LDA": 97.7}, {"member": "Al0.67Sc0.33N", "r²SCAN+rVV10": 89.5, "r²SCAN": 89.8, "PBEsol": 87.2, "LDA": 87.8}], "agreement": {"margin": 0.3, "all methods": {"on_each_member's_sign": {"agree": 4, "disagree": 0}, "on_each_pair's_order": {"agree": 6, "disagree": 0}}, "r²SCAN against r²SCAN+rVV10": {"on_each_member's_sign": {"agree": 4, "disagree": 0}, "on_each_pair's_order": {"agree": 6, "disagree": 0}, "mean_difference": -0.15, "mean_absolute_difference_as_percent_of_the_mean_size": 0.3, "mean_absolute_difference_in_changes_between_members_as_percent_of_their_mean_size": 2.9}, "PBEsol against r²SCAN+rVV10": {"on_each_member's_sign": {"agree": 4, "disagree": 0}, "on_each_pair's_order": {"agree": 6, "disagree": 0}, "mean_difference": -1.65, "mean_absolute_difference_as_percent_of_the_mean_size": 1.6, "mean_absolute_difference_in_changes_between_members_as_percent_of_their_mean_size": 5.2}, "LDA against r²SCAN+rVV10": {"on_each_member's_sign": {"agree": 4, "disagree": 0}, "on_each_pair's_order": {"agree": 6, "disagree": 0}, "mean_difference": -0.2, "mean_absolute_difference_as_percent_of_the_mean_size": 1.1, "mean_absolute_difference_in_changes_between_members_as_percent_of_their_mean_size": 10.8}}}]}